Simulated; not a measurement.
{"formula": "Ir2NiGa", "space_group": "P4/mmm", "property": "optical response and colour of a metal", "method": {"name": "r²SCAN", "program": "dft", "known_error": "In our tests on 21 metals, its reflectance near 633 nm missed the measured one by 4 percentage points in the median, but by 19 to 28 in copper, TiN and AuAl₂, and in an earlier test by 38 in VN."}, "notes": ["The spectrum is that of independent particles, without local fields or spin–orbit coupling. The free electrons' damping isn't calculated, but taken as 0.1 eV. The transitions between bands are smeared by 0.1 eV, and their lifetimes, which would smooth peaks and dips, are left out.", "A reflectance is a flat surface's at normal incidence, and the colour is that of its mirror reflection in daylight. They and ε are means over polarisations. The film is free-standing and has that mean ε, and the sunlight is AM1.5G. The sphere is far smaller than the wavelength, and a value for a range is a mean over photon energy.", "These are the figures of the magnetic order that is given, and can change much with that order. The plasma energy and colour can be far off if the moments are false.", "The lowest plasmon is taken as the first energy at which ε₁ rises through zero with an ε₂ under 2, or under 5 if that zero is sharp. The strongest peak of energy loss can lie far higher. Over 8 eV ε₁ often grazes zero, so the plasmon can be many eV wide, and another zero could have counted. Its energy hasn't been tested against measurement."], "caution": "The crystal's structure or ground state is in some doubt; see the notes after the results.", "values": {"unscreened_plasma_energy_of_free_electrons_eV": 3.8, "least_unscreened_plasma_energy_over_polarisations_eV": 3.43, "polarisation_of_plasmon_and_onset": "along c", "lowest_plasmon_eV": 20.77, "interband_onset_eV": null, "reflectance_percent": {"450 nm": 53, "550 nm": 58, "633 nm": 58, "650 nm": 59}, "permittivity_at_633_nm": {"ε1": 0.37, "ε2": 27}, "interband_ε2": {"0.5 eV": 58, "0.75 eV": 50, "1 eV": 46, "1.25 eV": 37, "1.5 eV": 33, "2 eV": 26, "3 eV": 17, "5 eV": 6.9}, "colour_CIELAB": {"L*": 81, "a*": -1, "b*": 4, "C*": 4}, "sunlight_absorbed_by_an_opaque_piece_percent": 40, "daylight_through_a_10_nm_film_percent": 17, "width_of_hyperbolic_range_eV": 0.0, "absorption_of_a_small_sphere_in_water_um2_per_um3": {"400 to 700 nm": 12, "700 to 1350 nm": 3.9}, "mean_interband_ε2_from_800_to_2500_nm": 44}, "structure": {"cell": {"a": 4.2, "c": 2.974}, "sites": [["Ir", "2e", 0, 0.5, 0.5], ["Ni", "1a", 0, 0, 0], ["Ga", "1c", 0.5, 0.5, 0]], "relaxed_in": "r²SCAN", "starting_structure": "a calculated one from the Alexandria database"}, "ground_state": {"method": "r²SCAN", "program": "dft", "energy_above_hull_meV_per_atom": 18, "magnetic_order": "antiferromagnetic"}, "notes_on_the_results": {"notes": ["The free electrons' plasma energy is 3.80 eV (3.4 across c and 4.4 along c). The plasmon is given for light polarised along c, where the crystal conducts best. That polarisation's ε₁ first rises through zero at 0.87 eV, but with an ε₂ of 31 that is too damped to count as a plasmon. The lowest zero that is sharp, or has little loss, is the plasmon at 20.77 eV.", "For light polarised along c, the ε₂ of the transitions between bands is already over 1 at 0.3 eV, the lowest energy that is looked at, so no onset is given. A clear window, in which it stays under 1 just above the plasmon, is looked for only where the plasmon lies under 5 eV.", "The absorption of a small sphere of it in water has no strong, clear peak between 0.5 and 5 eV, but rises to 76 μm² per μm³ by 5 eV. The sphere's plasmon needs ε₁ near −3.5 and a small ε₂.", "From 0.44 eV to 0.87 eV, ε₁ is negative for one polarisation and positive for another, and that is the widest of several such stretches. But to count as hyperbolic it has to be larger in size than ε₂ in both, and no such range is 0.05 eV wide. Within that stretch it comes nearest at 0.76 eV, where ε is 14 + 62i across c and −11 + 35i along c.", "The remaining notes are on the crystal's structure and ground state.", "Only some starts reach its moments, and DFT often gives such a metal moments that the real one lacks, so this one's may not be real."]}, "run_times": {"this_property": ["r²SCAN single point with independent-particle optics (8 atoms, 792 k-points, 396-point k-mesh for the optics, 131 bands, k·p interpolation between the k-points, spin-polarised): 2.4 min on 4 vCPUs (AMD EPYC)."]}}